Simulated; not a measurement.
{"title": "Infrared bands before and after a step. Dissociative adsorption, on bare AlN(10-10): SiMe₃(NMe₂) dissociates at its bond to NMe₂", "sort": "dissociative adsorption", "process": "Steps of this sort occur in an inhibitor's adsorption for area-selective deposition. These molecules and this surface are one of many combinations that were calculated for comparison, and need not be a working process.", "equation": "SiMe₃(NMe₂) → SiMe₃* + NMe₂*", "notation": "A star marks what is bound to the surface. Me is methyl and NMe₂ is dimethylamido.", "surface": "bare AlN(10-10)", "molecules": ["SiMe₃(NMe₂), (dimethylamino)trimethylsilane (DMATMS)"], "series": [{"series": "on several surfaces: SiMe₃(NMe₂) dissociates at its bond to NMe₂", "what_changes": "the surface", "here": "bare AlN(10-10)"}], "method": {"structures": "The slab was cut from the bulk crystal, with 4 bilayers and a bare, relaxed back. The lowest 2 are held. The cell has r²SCAN+rVV10's own lattice constants. A learned potential (or in a few steps a rule) proposed the step's product, and r²SCAN+rVV10 in our DFT code relaxed it and the surface before the step. Lower forms may exist. The periodic cell is 10.56 by 9.95 Å at 118°, with about 10 Å of vacuum along z. For this record each method relaxed all but the 48 held atoms again, in that same cell, by our quasi-Newton optimiser on VASP's forces, to 0.015 eV/Å unless a doubt says otherwise.", "dft": "Plane-wave PAW DFT in VASP 6.6.1, with a cutoff of 520 eV, the Γ point alone, Gaussian smearing of 0.01 eV, a dipole correction, and no spin unless a note says so. A value is r²SCAN+rVV10's unless it names another method.", "vibrations": "Each method's force constants are from central differences of its forces, at ±0.03 Å, or ±0.015 Å for an H on C, N, O, F or another H. Only the atoms whose positions are listed move: the added and the reacting groups, some other groups whose bond to H the step stretches, shortens or turns, and some of the atoms that hold them. The others are held in place, and atoms that a translation of the slab relates share their constants.", "bands": "A band gathers nearby modes with one assignment, and gives their summed intensity and their mean wavenumber, weighted by the intensities of r²SCAN+rVV10's modes. Another method's modes, and those with every moving H replaced by D, are matched by overlap, and left out where that is poor. Modes under 300 cm⁻¹ aren't given, nor the slab's own, nor most that are dark because like groups move out of phase. A band's coupling is the kinetic energy that the held neighbours would have as free masses, as a share of its own. It's stated from 4%, where the band is less sure, and the band is left out from 8%, or from 30% for a ligand's own motion. Some that are given still lie among the slab's own phonons, and would mix with them.", "assignments": "Our code makes the assignments, by each bond's share of the potential energy and the bends' kinetic energies. Shares are rough for bends, and for bonds in a ring or a bridge, so a name with a share under half is unsure too. “On” lists a group's bonded neighbours, and a dash says nothing of a bond's order. Symmetric and antisymmetric compare a bridge's bonds to like atoms, and otherwise the like bonds of the atom that is named first. A skeletal bend changes the directions of the named atom's bonds to heavy atoms. Its share is scaled down above 1100 cm⁻¹, where such motion is mostly recoil. A force constant is the Cartesian one between the bond's two atoms, along the bond, and not a valence one.", "intensities": "An intensity is the usual double-harmonic one, per mole of cells, for only the named directions of the field. The normal one is from the slope of the whole cell's dipole, so it includes the slab's screening, and is that for a field in the vacuum. That slope is found from the forces in fields of ±0.1 V/Å. The in-plane one sums both directions, from PBEsol's Born charges by perturbation theory, with no dipole correction. These are rough on so few k-points, and what their sum misses zero by is taken off the slab's own heavy atoms. ", "anharmonicity": "“With anharmonicity” is an estimate for stretches of H, which takes each bond as a Morse oscillator whose exponent is from DFT's forces at ±0.06 Å, with one exponent for all of a carbon's H. It's rough for hydrogen-bonded groups."}, "known_errors": ["Against 31 measured bands of groups on semiconductors, r²SCAN+rVV10's wavenumbers (with anharmonicity for stretches of H, and otherwise harmonic) are a median 0.6% off, or 12 cm⁻¹, with 12 too high. 30 are within 6%, and the worst is 7% off. Of 23 differences of 20 cm⁻¹ or more between like bands, 23 have the right sign, and their median error is 30%. That passed our marks, which were a median of 2.5%, nine in ten within 6%, four signs in five, and differences to 50%.", "Intensities weren't checked on surfaces. In 21 measured bands of 8 small gases, r²SCAN+rVV10's are a median 18% off, and lie between 0.7 and 1.6 times the measured ones, which are themselves unsure by 10 to 20%.", "On 10 structures, letting one more shell of atoms move moved the bands above 1200 cm⁻¹ by a median of under 0.1% (at most 0.9%), and moved or split the lower ones by a median 0.7% (at most 7.4%). The former's intensities of over 10 km/mol changed by a median of under 1% (at most 87%).", "On 10 structures, a cutoff of 800 eV with finer grids (or on a metal a finer k-mesh and semicore shells) moved the bands above 1200 cm⁻¹ by a median 0.4% (at most 0.9%), and moved or split the lower ones by a median 0.2% (at most 2.1%). The former's intensities of over 10 km/mol changed by a median 3% (at most 25%).", "Wavenumbers are unscaled, and are for this one structure at rest, with its periodic images moving in phase. Overtones, Fermi resonances, line widths, temperature, other conformers and sites, and coupling to groups that are held are all left out."], "after_the_step": {"moving_atoms": "Al₄SiC₅H₁₅N₂", "modes_given": "48 of 81", "bands": [{"assignment": "antisymmetric C–H stretch of CH₃ on Si", "at": "C98 C102", "modes": 2, "harmonic_per_cm": {"r²SCAN+rVV10": 3142, "rev-vdW-DF2": 3060, "PBEsol": 3063}, "range_per_cm": [3135, 3154], "with_anharmonicity_per_cm": 3016, "harmonic_with_D_per_cm": 2321, "normal_intensity_km_per_mol": {"r²SCAN+rVV10": 0.1, "rev-vdW-DF2": 0.1, "PBEsol": 0.1}, "in_plane_intensity_km_per_mol": {"PBEsol": 5.1}, "bond_Å": {"r²SCAN+rVV10": 1.089, "rev-vdW-DF2": 1.098, "PBEsol": 1.101}, "force_constant_eV_per_Å2": 31.0}, {"assignment": "antisymmetric C–H stretch of CH₃ on Si", "at": "C98 C102", "modes": 2, "harmonic_per_cm": {"r²SCAN+rVV10": 3089, "rev-vdW-DF2": 3004, "PBEsol": 3019}, "range_per_cm": [3087, 3095], "with_anharmonicity_per_cm": 2963, "harmonic_with_D_per_cm": 2284, "normal_intensity_km_per_mol": {"r²SCAN+rVV10": 2.8, "rev-vdW-DF2": 2.3, "PBEsol": 0.1}, "in_plane_intensity_km_per_mol": {"PBEsol": 18}, "bond_Å": {"r²SCAN+rVV10": 1.094, "rev-vdW-DF2": 1.102, "PBEsol": 1.104}, "force_constant_eV_per_Å2": 30.0}, {"assignment": "C–H stretch of CH₃ on Al and Si", "at": "C106", "modes": 1, "harmonic_per_cm": {"r²SCAN+rVV10": 3056, "rev-vdW-DF2": 2964, "PBEsol": 2989}, "with_anharmonicity_per_cm": 2925, "harmonic_with_D_per_cm": 2248, "normal_intensity_km_per_mol": {"r²SCAN+rVV10": 0.1, "rev-vdW-DF2": 0.6, "PBEsol": 0.0}, "in_plane_intensity_km_per_mol": {"PBEsol": 2.0}, "bond_Å": {"r²SCAN+rVV10": 1.096, "rev-vdW-DF2": 1.106, "PBEsol": 1.107}, "force_constant_eV_per_Å2": 30.1}, {"assignment": "symmetric C–H stretch of CH₃ on Si", "at": "C98 C102", "modes": 2, "harmonic_per_cm": {"r²SCAN+rVV10": 3010, "rev-vdW-DF2": 2933, "PBEsol": 2939}, "with_anharmonicity_per_cm": 2883, "harmonic_with_D_per_cm": 2166, "normal_intensity_km_per_mol": {"r²SCAN+rVV10": 17, "rev-vdW-DF2": 17, "PBEsol": 21}, "in_plane_intensity_km_per_mol": {"PBEsol": 32}, "bond_Å": {"r²SCAN+rVV10": 1.095, "rev-vdW-DF2": 1.103, "PBEsol": 1.104}, "force_constant_eV_per_Å2": 29.8}, {"assignment": "antisymmetric C–H stretch of CH₃ on Al and Si", "at": "C106", "modes": 1, "harmonic_per_cm": {"r²SCAN+rVV10": 3001, "rev-vdW-DF2": 2919, "PBEsol": 2926}, "with_anharmonicity_per_cm": 2870, "harmonic_with_D_per_cm": 2219, "normal_intensity_km_per_mol": {"r²SCAN+rVV10": 0.1, "rev-vdW-DF2": 0.1, "PBEsol": 0.1}, "in_plane_intensity_km_per_mol": {"PBEsol": 4.0}, "bond_Å": {"r²SCAN+rVV10": 1.104, "rev-vdW-DF2": 1.112, "PBEsol": 1.115}, "force_constant_eV_per_Å2": 27.8}, {"assignment": "antisymmetric C–H stretch of CH₃ on N", "at": "C110 C112", "modes": 4, "harmonic_per_cm": {"r²SCAN+rVV10": 2964, "rev-vdW-DF2": 2882, "PBEsol": 2894}, "range_per_cm": [2946, 2980], "by_field_per_cm": {"normal": 2957, "in_plane": 2966}, "with_anharmonicity_per_cm": 2823, "harmonic_with_D_per_cm": 2193, "normal_intensity_km_per_mol": {"r²SCAN+rVV10": 94, "rev-vdW-DF2": 88, "PBEsol": 74}, "in_plane_intensity_km_per_mol": {"PBEsol": 350}, "bond_Å": {"r²SCAN+rVV10": 1.103, "rev-vdW-DF2": 1.111, "PBEsol": 1.113}, "force_constant_eV_per_Å2": 26.8}, {"assignment": "symmetric C–H stretch of CH₃ on Al and Si", "at": "C106", "modes": 1, "harmonic_per_cm": {"r²SCAN+rVV10": 2927, "rev-vdW-DF2": 2850, "PBEsol": 2851}, "with_anharmonicity_per_cm": 2795, "harmonic_with_D_per_cm": 2115, "normal_intensity_km_per_mol": {"r²SCAN+rVV10": 3.2, "rev-vdW-DF2": 2.4, "PBEsol": 2.7}, "in_plane_intensity_km_per_mol": {"PBEsol": 8.7}, "bond_Å": {"r²SCAN+rVV10": 1.104, "rev-vdW-DF2": 1.112, "PBEsol": 1.115}, "force_constant_eV_per_Å2": 27.8}, {"assignment": "symmetric C–H stretch of CH₃ on N", "at": "C110 C112", "modes": 2, "harmonic_per_cm": {"r²SCAN+rVV10": 2894, "rev-vdW-DF2": 2816, "PBEsol": 2813}, "range_per_cm": [2889, 2915], "by_field_per_cm": {"normal": 2912, "in_plane": 2893}, "with_anharmonicity_per_cm": 2751, "harmonic_with_D_per_cm": 2078, "normal_intensity_km_per_mol": {"r²SCAN+rVV10": 13, "rev-vdW-DF2": 14, "PBEsol": 16}, "in_plane_intensity_km_per_mol": {"PBEsol": 340}, "bond_Å": {"r²SCAN+rVV10": 1.104, "rev-vdW-DF2": 1.112, "PBEsol": 1.115}, "force_constant_eV_per_Å2": 26.5}, {"assignment": "antisymmetric deformation of CH₃ on N", "at": "C110 C112", "modes": 2, "harmonic_per_cm": {"r²SCAN+rVV10": 1493, "rev-vdW-DF2": 1447, "PBEsol": 1426}, "range_per_cm": [1480, 1498], "harmonic_with_D_per_cm": 1076, "normal_intensity_km_per_mol": {"r²SCAN+rVV10": 2.9, "rev-vdW-DF2": 2.9, "PBEsol": 4.6}, "in_plane_intensity_km_per_mol": {"PBEsol": 5.5}}, {"assignment": "antisymmetric deformation of CH₃ on Al and Si", "at": "C106", "share_percent": 51, "mixed_with": "antisymmetric deformation of CH₃ on Si (36%)", "modes": 2, "harmonic_per_cm": {"r²SCAN+rVV10": 1458, "rev-vdW-DF2": 1419, "PBEsol": 1404}, "range_per_cm": [1452, 1483], "harmonic_with_D_per_cm": 1058, "normal_intensity_km_per_mol": {"r²SCAN+rVV10": 3.0, "rev-vdW-DF2": 2.4, "PBEsol": 1.5}, "in_plane_intensity_km_per_mol": {"PBEsol": 0.6}}, {"assignment": "umbrella of CH₃ on N", "at": "C110 C112", "share_percent": 38, "mixed_with": "antisymmetric deformation of CH₃ on N (29%); antisymmetric deformation of CH₃ on Si (26%)", "modes": 1, "harmonic_per_cm": {"r²SCAN+rVV10": 1450, "rev-vdW-DF2": 1408, "PBEsol": 1382}, "normal_intensity_km_per_mol": {"r²SCAN+rVV10": 0.1, "rev-vdW-DF2": 0.3, "PBEsol": 1.5}, "in_plane_intensity_km_per_mol": {"PBEsol": 2.2}}, {"assignment": "antisymmetric deformation of CH₃ on Si", "at": "C98 C102", "share_percent": 66, "mixed_with": "antisymmetric deformation of CH₃ on Al and Si (21%)", "modes": 4, "harmonic_per_cm": {"r²SCAN+rVV10": 1435, "rev-vdW-DF2": 1394, "PBEsol": 1371}, "range_per_cm": [1415, 1470], "harmonic_with_D_per_cm": 1037, "normal_intensity_km_per_mol": {"r²SCAN+rVV10": 2.0, "rev-vdW-DF2": 1.6, "PBEsol": 3.5}, "in_plane_intensity_km_per_mol": {"PBEsol": 19}}, {"assignment": "antisymmetric deformation of CH₃ on N", "at": "C110 C112", "share_percent": 59, "mixed_with": "umbrella of CH₃ on N (32%)", "modes": 2, "harmonic_per_cm": {"r²SCAN+rVV10": 1427, "rev-vdW-DF2": 1383, "PBEsol": 1355}, "range_per_cm": [1424, 1433], "harmonic_with_D_per_cm": 1035, "normal_intensity_km_per_mol": {"r²SCAN+rVV10": 1.8, "rev-vdW-DF2": 2.1, "PBEsol": 2.8}, "in_plane_intensity_km_per_mol": {"PBEsol": 20}}, {"assignment": "umbrella of CH₃ on N", "at": "C110 C112", "share_percent": 76, "mixed_with": "antisymmetric deformation of CH₃ on N (16%)", "modes": 1, "harmonic_per_cm": {"r²SCAN+rVV10": 1402, "rev-vdW-DF2": 1362, "PBEsol": 1334}, "harmonic_with_D_per_cm": 1021, "normal_intensity_km_per_mol": {"r²SCAN+rVV10": 0.3, "rev-vdW-DF2": 0.4, "PBEsol": 0.5}, "in_plane_intensity_km_per_mol": {"PBEsol": 5.0}}, {"assignment": "umbrella of CH₃ on Al and Si", "at": "C106", "share_percent": 55, "mixed_with": "umbrella of CH₃ on Si (41%)", "modes": 1, "harmonic_per_cm": {"r²SCAN+rVV10": 1280, "rev-vdW-DF2": 1250, "PBEsol": 1216}, "normal_intensity_km_per_mol": {"r²SCAN+rVV10": 21, "rev-vdW-DF2": 17, "PBEsol": 1.2}, "in_plane_intensity_km_per_mol": {"PBEsol": 82}}, {"assignment": "rock of CH₃ on N", "at": "C110 C112", "share_percent": 45, "mixed_with": "umbrella of CH₃ on Si (22%)", "modes": 1, "harmonic_per_cm": {"r²SCAN+rVV10": 1266, "rev-vdW-DF2": 1225, "PBEsol": 1220}, "normal_intensity_km_per_mol": {"r²SCAN+rVV10": 5.0, "rev-vdW-DF2": 15, "PBEsol": 30}, "in_plane_intensity_km_per_mol": {"PBEsol": 3.3}}, {"assignment": "umbrella of CH₃ on Si", "at": "C98 C102", "share_percent": 59, "mixed_with": "umbrella of CH₃ on Al and Si (19%)", "modes": 2, "harmonic_per_cm": {"r²SCAN+rVV10": 1263, "rev-vdW-DF2": 1233, "PBEsol": 1200}, "normal_intensity_km_per_mol": {"r²SCAN+rVV10": 12, "rev-vdW-DF2": 3.1, "PBEsol": 9.3}, "in_plane_intensity_km_per_mol": {"PBEsol": 48}}, {"assignment": "antisymmetric N–C stretch of CH₃ on N", "at": "C110 C112", "modes": 1, "harmonic_per_cm": {"r²SCAN+rVV10": 1167, "rev-vdW-DF2": 1143, "PBEsol": 1177}, "harmonic_with_D_per_cm": 1164, "normal_intensity_km_per_mol": {"r²SCAN+rVV10": 0.3, "rev-vdW-DF2": 0.2, "PBEsol": 0.1}, "in_plane_intensity_km_per_mol": {"PBEsol": 150}, "bond_Å": {"r²SCAN+rVV10": 1.446, "rev-vdW-DF2": 1.45, "PBEsol": 1.442}, "force_constant_eV_per_Å2": 20.6}, {"assignment": "rock of CH₃ on N", "at": "C110 C112", "modes": 1, "harmonic_per_cm": {"r²SCAN+rVV10": 1148, "rev-vdW-DF2": 1114, "PBEsol": 1101}, "harmonic_with_D_per_cm": 925, "normal_intensity_km_per_mol": {"r²SCAN+rVV10": 0.9, "rev-vdW-DF2": 0.8, "PBEsol": 0.8}, "in_plane_intensity_km_per_mol": {"PBEsol": 0.0}}, {"assignment": "rock of CH₃ on N", "at": "C110 C112", "modes": 1, "harmonic_per_cm": {"r²SCAN+rVV10": 1099, "rev-vdW-DF2": 1065, "PBEsol": 1051}, "harmonic_with_D_per_cm": 842, "normal_intensity_km_per_mol": {"r²SCAN+rVV10": 0.0, "rev-vdW-DF2": 0.0, "PBEsol": 0.0}, "in_plane_intensity_km_per_mol": {"PBEsol": 0.1}}, {"assignment": "rock of CH₃ on N", "at": "C110 C112", "modes": 1, "harmonic_per_cm": {"r²SCAN+rVV10": 1064, "rev-vdW-DF2": 1031, "PBEsol": 1020}, "harmonic_with_D_per_cm": 820, "normal_intensity_km_per_mol": {"r²SCAN+rVV10": 0.0, "rev-vdW-DF2": 0.0, "PBEsol": 0.0}, "in_plane_intensity_km_per_mol": {"PBEsol": 1.4}}, {"assignment": "symmetric N–C stretch of CH₃ on N", "at": "C110 C112", "share_percent": 66, "mixed_with": "rock of CH₃ on N (21%)", "modes": 1, "harmonic_per_cm": {"r²SCAN+rVV10": 981, "rev-vdW-DF2": 956, "PBEsol": 969}, "harmonic_with_D_per_cm": 829, "normal_intensity_km_per_mol": {"r²SCAN+rVV10": 15, "rev-vdW-DF2": 14, "PBEsol": 11}, "in_plane_intensity_km_per_mol": {"PBEsol": 31}, "bond_Å": {"r²SCAN+rVV10": 1.446, "rev-vdW-DF2": 1.45, "PBEsol": 1.442}, "force_constant_eV_per_Å2": 20.6}, {"assignment": "rock of CH₃ on Si", "at": "C98 C102", "share_percent": 59, "modes": 1, "harmonic_per_cm": {"r²SCAN+rVV10": 869, "rev-vdW-DF2": 847, "PBEsol": 843}, "normal_intensity_km_per_mol": {"r²SCAN+rVV10": 67, "rev-vdW-DF2": 56, "PBEsol": 66}, "in_plane_intensity_km_per_mol": {"PBEsol": 26}}, {"assignment": "rock of CH₃ on Si", "at": "C98 C102", "share_percent": 52, "mixed_with": "rock of CH₃ on Al and Si (17%)", "modes": 2, "harmonic_per_cm": {"r²SCAN+rVV10": 829, "rev-vdW-DF2": 809, "PBEsol": 800}, "range_per_cm": [827, 832], "harmonic_with_D_per_cm": 717, "normal_intensity_km_per_mol": {"r²SCAN+rVV10": 0.7, "rev-vdW-DF2": 1.0, "PBEsol": 0.3}, "in_plane_intensity_km_per_mol": {"PBEsol": 590}}, {"assignment": "Si–N stretch of N on three Al and Si", "at": "N93", "share_percent": 50, "mixed_with": "symmetric Al–N stretch of N on three Al and Si (20%); skeletal bend at Al on four N (18%)", "modes": 1, "harmonic_per_cm": {"r²SCAN+rVV10": 798, "rev-vdW-DF2": 771, "PBEsol": 771}, "normal_intensity_km_per_mol": {"r²SCAN+rVV10": 51, "rev-vdW-DF2": 37, "PBEsol": 43}, "in_plane_intensity_km_per_mol": {"PBEsol": 2.9}, "bond_Å": {"r²SCAN+rVV10": 1.774, "rev-vdW-DF2": 1.79, "PBEsol": 1.788}, "force_constant_eV_per_Å2": 13.9}, {"assignment": "rock of CH₃ on Si", "at": "C98 C102", "share_percent": 63, "modes": 1, "harmonic_per_cm": {"r²SCAN+rVV10": 785, "rev-vdW-DF2": 767, "PBEsol": 753}, "normal_intensity_km_per_mol": {"r²SCAN+rVV10": 1.6, "rev-vdW-DF2": 18, "PBEsol": 0.0}, "in_plane_intensity_km_per_mol": {"PBEsol": 73}}, {"assignment": "antisymmetric Si–C stretch of CH₃ on Si", "at": "C98 C102", "share_percent": 58, "mixed_with": "rock of CH₃ on Si (30%)", "modes": 1, "harmonic_per_cm": {"r²SCAN+rVV10": 706, "rev-vdW-DF2": 686, "PBEsol": 686}, "normal_intensity_km_per_mol": {"r²SCAN+rVV10": 0.0, "rev-vdW-DF2": 0.0, "PBEsol": 0.0}, "in_plane_intensity_km_per_mol": {"PBEsol": 37}, "bond_Å": {"r²SCAN+rVV10": 1.867, "rev-vdW-DF2": 1.879, "PBEsol": 1.87}, "force_constant_eV_per_Å2": 14.6}, {"assignment": "antisymmetric Al–N stretch of N on three Al and Si", "at": "N93", "share_percent": 44, "mixed_with": "skeletal bend at Al on four N (16%)", "modes": 2, "harmonic_per_cm": {"r²SCAN+rVV10": 652, "rev-vdW-DF2": 640, "PBEsol": 631}, "range_per_cm": [650, 657], "normal_intensity_km_per_mol": {"r²SCAN+rVV10": 0.0, "rev-vdW-DF2": 0.1, "PBEsol": 1.1}, "in_plane_intensity_km_per_mol": {"PBEsol": 500}, "bond_Å": {"r²SCAN+rVV10": 1.93, "rev-vdW-DF2": 1.935, "PBEsol": 1.931}, "force_constant_eV_per_Å2": 6.6}, {"assignment": "symmetric Si–C stretch of CH₃ on Si", "at": "C98 C102", "share_percent": 55, "mixed_with": "antisymmetric Al–N stretch of N on three Al and Si (20%)", "modes": 1, "harmonic_per_cm": {"r²SCAN+rVV10": 647, "rev-vdW-DF2": 627, "PBEsol": 631}, "harmonic_with_D_per_cm": 598, "normal_intensity_km_per_mol": {"r²SCAN+rVV10": 9.0, "rev-vdW-DF2": 7.7, "PBEsol": 10}, "in_plane_intensity_km_per_mol": {"PBEsol": 130}, "bond_Å": {"r²SCAN+rVV10": 1.867, "rev-vdW-DF2": 1.879, "PBEsol": 1.87}, "force_constant_eV_per_Å2": 14.6}, {"assignment": "Al–N stretch of N on Al and two C", "at": "N111", "share_percent": 55, "mixed_with": "symmetric N–C stretch of CH₃ on N (15%)", "modes": 1, "harmonic_per_cm": {"r²SCAN+rVV10": 633, "rev-vdW-DF2": 614, "PBEsol": 618}, "harmonic_with_D_per_cm": 594, "in_plane_intensity_km_per_mol": {"PBEsol": 57}, "bond_Å": {"r²SCAN+rVV10": 1.829, "rev-vdW-DF2": 1.84, "PBEsol": 1.835}, "force_constant_eV_per_Å2": 15.1}, {"assignment": "antisymmetric Al–N stretch of N on three Al and Si", "at": "N93", "share_percent": 43, "mixed_with": "Si–C stretch of CH₃ on Al and Si (24%)", "modes": 1, "harmonic_per_cm": {"r²SCAN+rVV10": 610, "rev-vdW-DF2": 596, "PBEsol": 591}, "normal_intensity_km_per_mol": {"r²SCAN+rVV10": 2.2, "rev-vdW-DF2": 1.4, "PBEsol": 1.4}, "in_plane_intensity_km_per_mol": {"PBEsol": 270}, "bond_Å": {"r²SCAN+rVV10": 1.952, "rev-vdW-DF2": 1.957, "PBEsol": 1.95}, "force_constant_eV_per_Å2": 5.4}], "strongest_left_out_for_their_coupling": ["skeletal bend at Al on four N", "torsion of CH₃ on Al and Si", "Al–C stretch of CH₃ on Al and Si", "rock of CH₃ on N", "Si–C stretch of CH₃ on Al and Si", "torsion of CH₃ on N"], "agreement": "rev-vdW-DF2's wavenumbers lie a mean 2.7% below r²SCAN+rVV10's, and it agrees on the order of 112 of 112 pairs of bands 20 to 200 cm⁻¹ apart. PBEsol's wavenumbers lie a mean 3.3% below r²SCAN+rVV10's, and it agrees on the order of 112 of 112 pairs of bands 20 to 200 cm⁻¹ apart.", "positions_Å": "Al76 2.73 1.43 12.81; Al78 5.51 2.92 12.81; Al87 5.29 -0.04 13.73; Al88 2.88 4.49 13.48; N93 4.37 1.70 13.78; Si97 4.13 2.21 15.47; C98 2.96 1.19 16.50; H99 3.49 0.40 17.03; H100 2.48 1.83 17.25; H101 2.17 0.73 15.89; C102 5.67 2.65 16.44; H103 5.36 2.83 17.47; H104 6.15 3.55 16.05; H105 6.41 1.86 16.45; C106 3.22 3.93 15.64; H107 3.71 4.89 15.39; H108 3.27 3.98 16.73; H109 2.14 4.03 15.48; C110 6.79 -0.60 16.11; N111 5.49 -0.54 15.48; C112 4.66 -1.59 16.02; H113 7.49 0.14 15.68; H114 7.27 -1.58 15.97; H115 6.74 -0.39 17.19; H116 3.62 -1.51 15.65; H117 4.57 -1.51 17.12; H118 5.02 -2.60 15.78"}, "difference_spectrum": {"about": "r²SCAN+rVV10's harmonic spectrum of the moving groups alone, after the step less before, for a field along the normal, with Gaussian lines 20 cm⁻¹ wide at half height. These are its largest peaks above 1020 cm⁻¹ that come from the bands given, each as the km/mol of one line of the same height. A band that only shifts makes a loss beside a gain, though one of the two can be too low or too weak to be listed. Gases aren't included. Nor are any groups that were held, whose intensities can change by as much or more, as an adsorbate screens or turns them.", "peaks": [{"per_cm": 3095, "gain": 2.8, "mostly": "antisymmetric C–H stretch of CH₃ on Si"}, {"per_cm": 3010, "gain": 17, "mostly": "symmetric C–H stretch of CH₃ on Si"}, {"per_cm": 2978, "gain": 26, "mostly": "antisymmetric C–H stretch of CH₃ on N"}, {"per_cm": 2947, "gain": 59, "mostly": "antisymmetric C–H stretch of CH₃ on N"}, {"per_cm": 2916, "gain": 13, "mostly": "symmetric C–H stretch of CH₃ on N"}, {"per_cm": 1497, "gain": 3.0, "mostly": "antisymmetric deformation of CH₃ on N"}, {"per_cm": 1449, "gain": 3.2, "mostly": "antisymmetric deformation of CH₃ on Al and Si"}, {"per_cm": 1427, "gain": 2.2, "mostly": "antisymmetric deformation of CH₃ on N"}, {"per_cm": 1276, "gain": 25, "mostly": "umbrella of CH₃ on Al and Si"}]}, "notes": ["No bands were calculated before the step, where the reacting site has only bare atoms."], "run_times": ["r²SCAN+rVV10 relaxation in VASP, after a rough warm-up in PBEsol (118 atoms): 1,626 s on 16 vCPUs (AMD EPYC).", "r²SCAN+rVV10 force constants and dipole derivatives by finite differences in VASP, after a rough warm-up in PBEsol, 4 runs (118 atoms): 10,775 to 15,086 s each on 16 vCPUs (AMD EPYC).", "r²SCAN+rVV10 forces in two fields along the normal in VASP, after a rough warm-up in PBEsol (118 atoms): 591 s on 16 vCPUs (AMD EPYC).", "rev-vdW-DF2 relaxation in VASP, after a rough warm-up in PBEsol (118 atoms): 621 s on 16 vCPUs (AMD EPYC).", "rev-vdW-DF2 force constants and dipole derivatives by finite differences in VASP, after a rough warm-up in PBEsol, 4 runs (118 atoms): 3,584 to 7,835 s each on 16 vCPUs (AMD EPYC).", "rev-vdW-DF2 forces in two fields along the normal in VASP, after a rough warm-up in PBEsol (118 atoms): 354 s on 16 vCPUs (AMD EPYC).", "PBEsol relaxation in VASP, after a rough warm-up in PBEsol (118 atoms): 796 s on 16 vCPUs (AMD EPYC).", "PBEsol force constants and dipole derivatives by finite differences in VASP, after a rough warm-up in PBEsol, 4 runs (118 atoms): 1,034 to 3,039 s each on 16 vCPUs (AMD EPYC, Intel Xeon).", "PBEsol Born charges by perturbation theory in VASP, after a rough warm-up in PBEsol (118 atoms): 1,874 s on 16 vCPUs (AMD EPYC).", "PBEsol forces in two fields along the normal in VASP, after a rough warm-up in PBEsol (118 atoms): 203 s on 16 vCPUs (AMD EPYC)."]}